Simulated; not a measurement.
{"formula": "La3TaO7", "space_group": "Cmcm", "property": "barrier to an ion's migration", "of": {"ion": "La", "charge": 3, "mechanism": "vacancy", "path": "the easiest"}, "method": {"name": "r²SCAN in a supercell, on paths from nudged elastic bands in the learned potential PET-MAD", "program": "The DFT code, with UPET 0.3.1 and ASE 3.30 for the paths"}, "notes": ["The barrier is the least energy, above the lowest form of one isolated vacancy, at which the hops that were found join into an endless path. The energy to make the vacancy, its binding to other defects, and zero-point motion are left out.", "The supercell has 88 atoms and repeats every 10.9 Å, with the crystal's lattice held. The vacancy is made by removing La³⁺, against a uniform background charge, so no polaron goes with it. A real vacancy may take a lower charge than that.", "The potential's own values come from structures that the learned potential PET-MAD relaxed and DFT didn't. The potential was trained on r²SCAN, and has no notion of charge.", "Within one search, any second potential only recalculates the energies, with no atom moved, and its figures aren't given here.", "An element's sites are numbered in the order in which the structure lists them.", "Fixed settings of the search for hops, unless a run says otherwise: BFGS relaxes the defect's forms to 0.015 eV/Å or for 150 steps, whichever comes first. A band starts with 5 to 9 images between its ends, and has springs of 1 eV/Å² and the improved tangent. FIRE moves it to 0.3 eV/Å or for 25 steps, and then, with its top image climbing and looser limits for the others, to 0.04 eV/Å or for 80 steps. A band that passes a resting place is split there. A top image that hasn't settled is then moved on its own, by BFGS. A hop is given up if its ends relax to other places, if over 0.12 eV/Å is left on its top image, or if an atom jumps over 2.2 Å between images. In a larger cell BFGS relaxes each form and saddle to 0.01 eV/Å or for 110 steps, with a saddle kept from moving along its band. Any band still running 120 minutes into the search is stopped, and so is any relaxation at 180 minutes.", "Fixed settings of DFT's correction of a hop: it takes up to 10 quasi-Newton steps, which start from the potential's force constants and move no atom over 0.2 Å. They end once the next is predicted to change the energy by under 0.02 eV, or 0.06 after the last that is allowed, and that change is added. A saddle whose first forces reach 0.15 eV/Å (rms) is also tested by a step off it, if any step is left.", "The values leave out spin–orbit coupling.", "The remaining notes are on the crystal's structure and ground state.", "In a wide-gap oxide of Ti, V, Nb, Ta, Mo or W, the gap in r²SCAN is typically 0 to 15% below the measured edge of absorption, by our tests."], "caution": "Some of these results are doubtful; see the notes after them.", "values": {"barrier_eV": 1.77, "path_crosses_the_crystal": "along c", "hops_calculated_in_DFT": [{"between": "La2 and La2", "length_Å": 3.99, "saddle_above_the_lowest_form_eV": 1.77}, {"between": "La2 and La2", "length_Å": 3.82, "direction": "in the ab plane", "saddle_above_the_lowest_form_eV": 2.05}, {"between": "La1 and La1", "length_Å": 3.89, "direction": "along c", "saddle_above_the_lowest_form_eV": 2.12}], "energy_above_the_lowest_form_eV": {"La1": 0.0, "La2": 0.36}, "neighbours_of_the_moving_ion": {"at_the_limiting_saddle": "5 O at 2.33 to 2.67 Å, 2 more O at 2.90 to 3.06 Å and 2 Ta at 3.46 to 3.74 Å", "nearest_other_atom_there": "O at 3.49 Å", "nearest_O_when_it_is_on_its_lattice_site": "6 at 2.34 to 2.52 Å"}, "by_the_learned_potential_alone": {"barrier_without_size_correction_eV": null, "energies_along_the_limiting_hop_without_size_correction_eV": [0.36, 0.51, 0.6, 1.18, 1.58, 1.12, 0.55, 0.48, 0.34], "limiting_hop_bows_by_Å": 0.2}}, "structure": {"cell": {"a": 11.198, "b": 7.58, "c": 7.778}, "sites": [["La", "4a", 0, 0, 0], ["La", "8g", 0.227, 0.2982, 0.25], ["Ta", "4b", 0, 0.5, 0], ["O", "4c", 0, 0.4375, 0.25], ["O", "8g", 0.1301, 0.0246, 0.25], ["O", "16h", 0.1242, 0.315, 0.533]], "relaxed_in": "r²SCAN", "starting_structure": "a calculated one from the Materials Project"}, "ground_state": {"method": "r²SCAN", "program": "dft", "energy_above_hull_meV_per_atom": 0, "magnetic_order": "none"}, "notes_on_the_results": {"notes": ["As the potential relaxes it in this supercell, without DFT, the vacancy is lowest at La1. It is 0.34 eV higher at La2.", "The barrier isn't corrected for the strain between the defect and its periodic copies, which is often worth 0.1 eV. The potential's correction, from a cell of 264 atoms (15.6 Å), wasn't applied, since its energies, on structures that it relaxed and DFT didn't, shift there against each other by up to 0.76 eV, which is more than strain would explain, so the cell's size may matter more than usual. By a sum over point charges, the charge's interaction with its copies makes the barrier too high by about 1.6 eV divided by the static permittivity, which wasn't calculated.", "On the potential's vacancy and saddle, r²SCAN found forces of 0.11 eV/Å (rms). Relaxing them in r²SCAN moved atoms by up to 0.08 Å. That took 1 step for the vacancy and 1 step for the saddle.", "Joining hops into one network in all three directions takes 2.40 eV, by a calculation that rests partly on structures which only the potential relaxed.", "The potential's own barrier has no value, since the vacancy's forms shift against each other by 0.22 eV between supercells of 88 and 264 atoms. Taken as they stand, its energies give 1.58 eV in this supercell.", "The search follows a limited number of forms and hops, and can miss a lower path. Of 7 candidate hops, 5 were followed to a saddle."]}, "run_times": {"this_property": ["The learned potential PET-MAD, relaxations and nudged elastic bands for a vacancy's hops (87 atoms, at least 5 paths, minima and saddles relaxed again with 263 atoms): 11 min on 16 vCPUs (Intel Xeon).", "The learned potential PET-MAD, finite-difference Hessian to precondition DFT's steps, 5 runs (87 atoms): 94 s to 1.8 min each on 4 vCPUs (AMD EPYC), summing to 8.8 min.", "r²SCAN single point, 10 runs (87 atoms, 1 k-point, charged cell): 40 to 58 s each on 4 vCPUs (Intel Xeon), summing to 8.0 min.", "Together these used 4.2 vCPU-hours."]}}